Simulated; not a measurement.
{"property": "adsorption energy", "adsorbate": "C6H6", "adsorbate_name": "benzene", "adsorbate_formula": "C6H6", "surface": "bare Cu(111)", "series": ["Adsorption of substituted benzenes on bare Cu(111), changing the substituent", "Adsorption of aromatic rings on bare Cu(111), changing the ring", "Adsorption of C6H6 on the close-packed faces of bare metals, changing the metal", "Adsorption of C6H6 on the metals, nitrides and oxides that meet in selective deposition, changing the surface"], "definition": "The energy of the slab with one adsorbate, less those of the relaxed clean slab and the free adsorbate, so that a negative one means binding. It has no zero-point, thermal or spin–orbit term.", "method": "Plane-wave PAW DFT, with a dipole correction and Gaussian smearing of 0.2 eV, extrapolated to none. r²SCAN+rVV10 relaxed the slabs at a cutoff of 570 eV with a shifted 2×2 mesh, and their energies are single points with a shifted 4×4 mesh. rev-vdW-DF2 and vdW-DF2 each relaxed the lowest structure and its references again, with no search of its own (so a looser form may be lower in it) and with the slab scaled to its own lattice, at 510 eV (570 for vdW-DF2). The free adsorbate is in a box, at Γ with 0.01 eV of smearing, relaxed from a conformer that the learned potential OrbMol chose. The DFT code's cutoffs are the middle of a smooth edge, and its single points have its search for lower electronic states. The slab's runs have no spin.", "slab": "The slab was cut from the bulk crystal, with 4 atomic layers. The lowest 2 are held at the bulk's places. Its cell has 64 Cu, and one adsorbate on one side, which is 1.14 per nm².", "search": "The learned potential PET-MAD with D3 and another learned potential proposed poses from 240 starts and 52 further moves. DFT took a few steps in 5 trials, and went on to relax 4. The search was for the whole molecule, and didn't look for its reactions, whose products may lie much lower. Starts were put in contact, so a barrier may lie between the gas and a structure here.", "known_errors": "Against 16 measured energies of NH₃ and small organic molecules on Cu, Ag, Au and Pt, r²SCAN+rVV10 failed our check. It missed them by 0.22 eV on average (31% of their mean), always binding too strongly, and changes between like cases by 0.22 eV (42%). The other methods' errors in the energies were 11% in rev-vdW-DF2, 34% in vdW-DF2 and 55% in RPBE (4 cases). Against the RPA on its own structures, on Cu, Ru, Mo and TiN, r²SCAN+rVV10 bound molecules more strongly by 0.42 eV on average (44%, in 38 cases), and atoms and radicals by 0.45 eV (12%, in 17). rev-vdW-DF2 did so by 21% and 13%. In 70 random cases, two searches that were at least as thorough as this one differed by over 0.05 eV in five (by up to 1.2 eV, or about 50%), and in a sixth only one of them found a minimum with the molecule whole. So a lower structure is missed in a few per cent or more. In 25 cases, 1.3 to 2 times the area moved the energy by 0.02 eV on average (1%), and 0.19 at most. On ten metallic faces two more held layers moved CO's and O's energies by 0.06 eV on average (2%), and by 0.13 at most.", "adsorption_energy_eV": {"r²SCAN+rVV10": -0.79, "rev-vdW-DF2": -0.57, "vdW-DF2": -0.44}, "agreement": "The 3 functionals agree on the sign. They span 0.35 eV, or 44% of r²SCAN+rVV10's value.", "log10_of_the_desorption_rate_per_s": {"about": "Only an estimate, which takes the binding energy for the barrier. Its prefactor of 1e16 per second is assumed, and could be off by two or three powers of ten. Each 0.1 eV of error in the energy is about another, and r²SCAN+rVV10 mostly binds too strongly, so the true rate is probably higher, and may lie outside the range. A reaction may come first.", "150 °C": {"r²SCAN+rVV10": 7, "range_over_the_functionals": [7, 11]}, "300 °C": {"r²SCAN+rVV10": 9, "range_over_the_functionals": [9, 12]}}, "in_r²SCAN+rVV10": {"geometry": {"about": "A bond here is a distance within 0.4 Å of the sum of two covalent radii, or 0.3 Å with H, and a partial one within about 0.7 Å.", "binding": "Its C is near enough to the surface's Cu for a long or partial bond.", "bonds_to_the_surface": {"adsorbate C (which had bonds to 2 C and 1 H) to surface Cu": {"ang": [2.65], "bond_index_ICOBI": [0.04]}}, "height_of_its_lowest_C_over_the_outermost_Cu_ang": 2.69, "angles_free_and_adsorbed_deg": {"at its bonded C": [[120.0, 120.0, 120.0], [119.8, 120.0, 120.1]]}, "largest_move_in_the_slab_but_for_H_ang": {"Cu": 0.05}, "shortest_distance_to_its_periodic_images_ang": 5.77}, "parts_of_the_energy_eV": {"straining_the_slab": 0.03, "straining_the_adsorbate": 0.01, "between_its_periodic_images_without_the_slab": 0.0, "joining_the_two_in_those_shapes": -0.83}, "rVV10's_term_within_the_whole_eV": -0.52, "bader_charges_e": {"net_on_the_adsorbate's_atoms": 0.01, "at_its_closest_bonds_before_and_after": {"adsorbate C (which had bonds to 2 C and 1 H)": [-0.01, -0.05], "surface Cu": [-0.03, 0.04]}}, "dipole_of_the_free_adsorbate_debye": 0.0, "work_function_clean_and_covered_eV": [4.93, 3.97], "d_band_centre_of_the_clean_site_from_the_fermi_level_eV": {"Cu": -2.6}, "other_relaxed_structures": [{"binding": "3 of its C are each bonded to 1 Cu of the surface.", "closest_bonds": ["adsorbate C (which had bonds to 2 C and 1 H) to surface Cu, 2.44 Å", "adsorbate C (which had bonds to 2 C and 1 H) to surface Cu, 2.44 Å"], "energy_from_the_same_zero_eV": -0.76}], "structure": {"about": "In Å, from the slab's nearest atom, with z along the outward normal.", "cell_ang": [[10.07, 0.0, 0.0], [-5.035, 8.721, 0.0], [0.0, 0.0, 27.0]], "adsorbate": ["C 1.26 2.16 2.66", "C 0.04 1.48 2.66", "C 0.02 0.08 2.65", "C 1.22 -0.64 2.66", "C 2.44 0.04 2.66", "C 2.46 1.44 2.67", "H 1.28 3.24 2.70", "H -0.89 2.04 2.68", "H -0.93 -0.45 2.69", "H 1.20 -1.72 2.69", "H 3.37 -0.51 2.71", "H 3.41 1.97 2.69"], "nearest_atoms_of_the_slab": ["Cu 0.00 0.00 0.00", "Cu 1.29 2.23 0.00", "Cu 2.57 0.00 0.00", "Cu -1.24 2.20 -0.05", "Cu 1.29 -2.18 -0.05", "Cu 3.82 2.20 -0.05", "Cu -2.51 0.01 -0.05", "Cu 0.02 4.39 -0.05", "Cu 2.55 4.39 -0.04", "Cu 3.81 -2.18 -0.04", "Cu -1.24 -2.18 -0.05", "Cu 5.08 0.01 -0.04"]}}, "as_the_other_functionals_relaxed_it": {"rev-vdW-DF2": {"lattice_longer_by_percent": 1.3, "binding": "No atom of it is within bonding distance of the surface, and it has no ordinary hydrogen bond.", "distance_from_its_C_to_Cu_ang": 2.93}, "vdW-DF2": {"lattice_longer_by_percent": 5.4, "binding": "No atom of it is within bonding distance of the surface, and it has no ordinary hydrogen bond.", "distance_from_its_C_to_Cu_ang": 3.48}}, "orbital_levels_from_the_vacuum_eV": {"about": "An empty level within 1.2 eV of the vacuum is left out.", "r²SCAN+rVV10": {"free_adsorbate": {"highest_filled": -6.51}}}, "runs_below": "They are those on the slab with its adsorbate, and any that ran out of memory. The references' had like inputs, and are left out with their warnings. The first steps were stopped after six on purpose, which the DFT code can call a failure.", "run_times": ["relaxations with a learned potential, and not DFT (76 atoms): 55 s on one shared H100.", "search for poses with the learned potential PET-MAD-S 1.6.0 and D3 (76 atoms): 1,103 s on 16 vCPUs (AMD EPYC).", "r²SCAN+rVV10 first steps from several poses in the DFT code, 2 runs (76 atoms): 169 to 1,077 s each on 8 vCPUs (AMD EPYC).", "r²SCAN+rVV10 relaxation, 4 runs (76 atoms): 74 to 803 s each on 8 vCPUs (AMD EPYC).", "r²SCAN+rVV10 single point, 4 runs (76 atoms): 238 to 494 s each on 16 vCPUs (AMD EPYC, Intel Xeon).", "rev-vdW-DF2 relaxation (76 atoms): 742 s on 8 vCPUs (AMD EPYC).", "rev-vdW-DF2 single point (76 atoms): 83 s on 16 vCPUs (AMD EPYC).", "vdW-DF2 relaxation (76 atoms): 673 s on 8 vCPUs (AMD EPYC).", "vdW-DF2 single point (76 atoms): 114 s on 16 vCPUs (AMD EPYC)."]}